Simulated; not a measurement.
{"material": "amorphous TiO₂", "defect": "Al in place of Ti", "method": "These results are calculated by density functional theory, in the hybrid HSE06 unless a key names another functional. The film is modelled by 6 periodic cells, with no surface, which were chosen from 8 for a low energy and a wide gap. First the learned potential PET-MAD-S 1.6 quenched them from the melt at about 50 K/ps, with springs to keep hot anions from pairing. r²SCAN then aged each by keeping whichever of over 100 local disturbances lowered it, and r²SCAN+rVV10 relaxed it to zero stress. Plain r²SCAN then relaxed its atoms once more. Each site is a random Ti atom of a cell. The film only relaxes about the defect, and isn't melted or annealed with it, so an impurity that was there during growth may be bonded otherwise. Our plane-wave PAW DFT code relaxed each charge at fixed volume and spin, first in r²SCAN (500 eV) from distorted starts and from the neighbouring charges' structures, and then in HSE06 (450 eV) from the best of those, at Γ. Spin–orbit coupling and zero-point motion are left out. Charged cells have Kumagai and Oba's correction, and vertical levels that of Gake et al., both in our own code, with the film's dielectric constants from perturbation theory in r²SCAN, at Γ in one to three of its cells.", "known_error": "In our tests, mostly on vacancies, H and main-group guests in oxides and nitrides, a site's thermodynamic level in HSE06 moved by 0.05 eV in VASP at the same structures (root mean square), by 0.2 in a cell four times as large, and by 0.2 with 60% more starts, which moved a mean of six sites by 0.1. Most hardly moved, and a few by 1 eV or more. Those starts moved HSE06's vertical levels by 0.4 eV, and formation energies in both HSE06 and r²SCAN by 0.2, apart from two sites in Si₃N₄. Where we compared them, HSE06's gaps of such cells lay from about 1.5 eV under measured ones (SiO₂ and AlN) to about 1 over (Nb₂O₅), so whether a level near an edge is in a real film's gap isn't settled.", "check_against_measurements": "In HSE06, eleven vertical levels in amorphous oxides were 0.9 eV from measured absorption, photoemission and detrapping energies (root mean square), which misses our bar of 0.6, though an absorption also has the attraction that these leave out. The error in a change was 1.2 eV, against 2.1 for predicting none. HSE06's thermodynamic levels in two silicate glasses failed against redox potentials in melts: under 80% of pairs were in order, and changes were worse than predicting none. A melt compensates each charge and these cells don't, and the errors follow the defect's charge, by about 1 eV for each unit.", "definitions": "A level is the Fermi level at which two relaxed charges are equal in energy, whatever barrier lies between them. A vertical level keeps the atoms of its first charge, and has no attraction between electron and hole. Each method's edges are its own highest filled and lowest empty levels of the same cell with nothing added. They can be tail states, and they and the film's own traps can lie on the miscoordinated atoms that a fast quench leaves. U is the level at which a charge gains an electron less that at which it loses one. It is given only at sites where every carrier is on or beside the defect, and the spin on the Al changes in both steps with no bond between anions made or broken, so its mean needn't be the difference of the mean levels. A carrier counts as spread if under about half of it lies in a sphere of 15 atoms' volume. So small a cell can't hold a shallow, hydrogen-like state. A state with no unpaired electron is spin-restricted. Each method has its own state of each charge, which is the lowest that it found, except that one with a spread carrier has to be 0.7 eV lower to count, and one with a carrier trapped elsewhere 0.5 eV. Charges that weren't tried can be lower, as the film itself can trap further carriers. A bond is any contact within 0.45 Å of the covalent radii's sum that no third atom bridges at over 80°. Formation energies have the Fermi level at the method's own valence edge, and exchange atoms with fcc Al and ω-Ti. They leave out what the glass itself gained, where undoing the defect shows a gain. If the Al held all the change, its formal valence would be the charge plus 4.", "charges_tried": ["0", "−1"], "sites": 6, "levels": [{"charges": "0/−1", "above_valence_edge_in_hse06_ev": {"mean": 1.0, "standard_deviation": 0.19, "sites": 6}, "below_conduction_edge_in_hse06_ev": {"mean": 3.24, "standard_deviation": 0.21, "sites": 6}, "above_valence_edge_by_site_in_hse06_ev": [1.04, 1.05, 0.66, 0.93, 1.21, 1.11], "above_valence_edge_where_all_carriers_are_on_or_beside_the_defect_in_hse06_ev": {"mean": 0.96, "standard_deviation": 0.18, "sites": 5}, "above_valence_edge_in_r2scan_ev": {"mean": 0.3, "standard_deviation": 0.14, "sites": 6}, "notes_on_hse06": ["At 5 of the 6 sites the spin changes on the atoms beside the Al, and hardly on the Al itself.", "At 1 of the 6 sites a carrier lies mainly on the film's atoms beyond the defect's first neighbours at charge 0, in a trap that the film has anyway or that the defect made."]}], "vertical_levels": [{"from_charge": "0", "to_charge": "−1", "above_valence_edge_in_hse06_ev": {"mean": 2.83, "standard_deviation": 0.3, "sites": 5}, "below_conduction_edge_in_hse06_ev": {"mean": 1.41, "standard_deviation": 0.3, "sites": 5}, "above_valence_edge_by_site_in_hse06_ev": [3.13, 3.11, 2.56, 2.48, null, 2.87], "notes_on_hse06": ["At 1 of the 6 sites there is no value, as a carrier lay away from the defect, the orbital nearest the gap wasn't the defect's, the changed state wasn't found on it, or a calculation failed. The mean leaves such sites out."]}], "states_in_hse06": [{"charge": "0", "sites_by_where_its_carriers_lie": {"on or beside the defect": 5, "some trapped elsewhere in the film": 1}, "sites_where_it_is_the_lowest_of_the_charges_tried_somewhere_in_the_gap": 6, "sites_by_unpaired_electrons": {"1": 6}, "sites_by_element_with_most_spin": {"O": 6}, "the_guests_spin_and_bonds_are_of": "the 5 of these sites with no carrier elsewhere", "spin_on_the_added_Al_where_the_state_has_unpaired_electrons": {"mean": 0.0, "standard_deviation": 0.0, "sites": 5}, "bonds_of_the_added_Al": {"O": {"mean_number": 5.4, "mean_length_angstrom": 1.9}}, "formation_energy_in_r2scan_ev": {"mean": 2.96, "standard_deviation": 0.19, "sites": 6}}, {"charge": "−1", "sites_where_it_is_the_lowest_of_the_charges_tried_somewhere_in_the_gap": 6, "sites_by_unpaired_electrons": {"0": 6}, "bonds_of_the_added_Al": {"O": {"mean_number": 5.3, "mean_length_angstrom": 1.89}}, "formation_energy_in_r2scan_ev": {"mean": 3.26, "standard_deviation": 0.15, "sites": 6}}], "film": {"cells": 6, "atoms_in_a_cell": {"O": 72, "Ti": 36}, "atoms_of_all_its_cells_by_number_of_bonds_in_r2scan": {"O": {"2": 92, "3": 292, "4": 48}, "Ti": {"4": 3, "5": 57, "6": 137, "7": 19}}, "density_in_r2scan_rvv10_g_per_cm3": 3.85, "static_dielectric_constant_in_r2scan": 33.0, "electronic_dielectric_constant_in_r2scan": 5.6, "gap_in_hse06_ev": 4.24, "gap_in_r2scan_ev": 2.98, "cells_found_to_trap_one_hole_stably_with_nothing_added_in_hse06": "6 of 6", "level_of_that_hole_above_valence_edge_in_hse06_ev": {"mean": 1.12, "standard_deviation": 0.08, "sites": 6}, "cells_found_to_trap_one_electron_stably_with_nothing_added_in_hse06": "6 of 6", "level_of_that_electron_above_valence_edge_in_hse06_ev": {"mean": 3.54, "standard_deviation": 0.08, "sites": 6}}, "run_times": ["a batch of r²SCAN relaxations in our DFT code, 59 runs (108 atoms): 12 to 520 s each on 16 vCPUs (AMD EPYC, Intel Xeon).", "a batch of HSE06 relaxations in our DFT code, 30 runs (108 atoms): 41 to 1,955 s each on 16 vCPUs (AMD EPYC).", "a batch of HSE06 single points in our DFT code, 5 runs (108 atoms): 36 to 63 s each on 16 vCPUs (AMD EPYC)."]}